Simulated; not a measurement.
{"formula": "KAgAlF6", "space_group": "C2", "property": "a calculation that gave no result", "of": {"calculation": "magnetocrystalline anisotropy", "settings": {"functional": "r2SCAN", "self-consistent": false}}, "method": {"name": "magnetocrystalline anisotropy, for the crystal as relaxed in r²SCAN", "program": "dft"}, "notes": ["The remaining notes are on the crystal's structure and ground state.", "r²SCAN can choose the wrong magnetic order, or give one to a crystal that really has none."], "caution": "The crystal's structure or ground state is in some doubt; see the notes after the results.", "structure": {"cell": {"a": 5.608, "b": 9.224, "c": 5.477, "beta": 91.62}, "sites": [["K", "2a", 0, 0, 0], ["Ag", "2b", 0, 0.6702, 0.5], ["Al", "2b", 0, 0.3336, 0.5], ["F", "4c", 0.1203, 0.4828, 0.6926], ["F", "4c", 0.1273, 0.2065, 0.7056], ["F", "4c", 0.2195, 0.834, 0.6692]], "relaxed_in": "r²SCAN", "starting_structure": "a calculated one from the Alexandria database"}, "ground_state": {"method": "r²SCAN", "program": "dft", "energy_above_hull_meV_per_atom": 51, "magnetic_order": "ferromagnetic", "kind_of_order_is_decided_in_this_method": false}, "notes_on_the_results": {"notes": ["The anisotropy is not settled, since second variation couldn't be solved, and self-consistent runs alone aren't made for an order of so low a symmetry. The finest k-mesh has 125 points, with a smearing of 0.05 eV.", "The remaining notes are on the crystal's structure and ground state.", "The magnetic order is undecided, since the lowest states are too close to rank with confidence.", "Without a U, the gap in r²SCAN of a compound with moments on an open d shell can be several times too narrow."]}, "run_times": {"this_calculation": ["r²SCAN single point with force-theorem magnetic anisotropy, stopped by an error (9 atoms, 5×5×5 k-mesh, spin-polarised): 15 s on 16 vCPUs (AMD EPYC).", "r²SCAN single point (9 atoms, 5×5×5 k-mesh, spin-polarised): 36 s on 4 vCPUs (Intel Xeon).", "pymatgen, Ewald sums of magnetic dipoles: 1 s on 4 vCPUs (AMD EPYC).", "Together these used 6.5 vCPU-minutes."]}}